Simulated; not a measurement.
{"formula": "Fr2PuO5", "space_group": "P4/mmm", "property": "relaxed structure and formation energy", "method": {"name": "r²SCAN+rVV10", "program": "dft", "known_error": "On compounds of Pa to Cm in our tests, with or without rVV10, it missed over 50 measured formation enthalpies by 0.07 to 0.08 eV per atom and 147 volumes by 2.2% on average."}, "notes": ["DFT took every step of the relaxation. No distortion of lower symmetry was looked for, except any that an order of spins or orbitals brings, so the crystal may be unstable against one.", "The values with spin–orbit coupling rest on a further run, with no atom moved. All the others leave it out. With Pa to Cm we haven't tested the coupling's effect on the formation energy against measurement, and it can differ much between functionals and between programs. The states at the Fermi level that it has with the coupling are averaged over about 0.1 eV.", "The hull is built from a list of measured and predicted phases of these elements, in the same method. Most of those were relaxed by a learned potential and then loosely by DFT, which in a few left the potential's cell as it was.", "The density takes Pu's mass number as 244.", "A label such as O1 counts that element's sites, in the structure's order.", "Our list of phases has no other structure of this formula, so none was compared.", "Nearly all the compounds of Fr from which the hull is built are copies of like elements' compounds, so a missing competing phase is likelier than usual.", "Francium and plutonium have no stable isotopes, so this crystal is radioactive.", "Where empty 5f levels set the gap, that in r²SCAN+rVV10 can be far narrower than a hybrid functional's, and we haven't tested it against measurement.", "With spin–orbit coupling a gap in r²SCAN+rVV10 is usually too narrow, so it needn't be nearer the real one than the gap without."], "caution": "Some of these results are doubtful; see the notes after them.", "values": {"formation_energy_eV_per_atom": -2.075, "energy_above_hull_meV_per_atom": 87, "band_gap_eV": 0.43, "gap_is_direct": false, "least_direct_gap_eV": 0.47, "density_g_per_cm3": 6.51, "volume_Å3_per_atom": 24.54, "magnetic_order": "none", "formation_energy_with_spin_orbit_eV_per_atom": -2.16, "band_gap_with_spin_orbit_eV": 0.0, "states_at_fermi_level_with_spin_orbit_per_eV_per_atom": 0.73, "dimensions_of_bonding": 3, "is_polar": false, "nearest_neighbours_Å": {"Pu–O": 1.87, "Fr–O": 3.26}, "neighbours": {"Fr": "10 O (8 at 3.26 and 2 at 3.37 Å)", "Pu": "6 O (4 at 1.87 and 2 at 2.16 Å) [PuO₆ octahedron, uneven bonds]", "O1": "2 Pu at 2.16 Å (180° apart) and 4 Fr at 3.37 Å", "O2": "1 Pu at 1.87 Å and 4 Fr at 3.26 Å"}, "lowest_mixture_of_other_formulas": [{"formula": "Fr2PuO4", "space_group": "I4/mmm", "share_of_atoms": 0.681, "formation_energy_eV_per_atom": -2.461, "structure_is_by_analogy": true}, {"formula": "FrPuO4", "space_group": "P4/mmm", "share_of_atoms": 0.167, "formation_energy_eV_per_atom": -2.409, "structure_is_by_analogy": true}, {"formula": "Fr4(O2)9", "space_group": "P2_1/c", "share_of_atoms": 0.153, "formation_energy_eV_per_atom": -0.564, "structure_is_by_analogy": true}], "energy_above_that_mixture_meV_per_atom": 87}, "structure": {"cell": {"a": 6.739, "c": 4.324}, "sites": [["Fr", "2e", 0, 0.5, 0.5], ["Pu", "1a", 0, 0, 0], ["O", "1b", 0, 0, 0.5], ["O", "4j", 0.1959, 0.1959, 0]], "relaxed_in": "r²SCAN+rVV10", "before_relaxation": {"source": "a guess, made by putting other elements into another crystal's structure, with its cell estimated from like compounds, by learned potentials and a fit to DFT's volumes", "space_group": "P4/mmm", "cell": {"a": 6.962, "c": 4.398}, "sites": [["Fr", "2e", 0, 0.5, 0.5], ["Pu", "1a", 0, 0, 0], ["O", "1b", 0, 0, 0.5], ["O", "4j", 0.1946, 0.1946, 0]]}}, "notes_on_the_results": {"notes": ["With a gap as narrow as this crystal's, r²SCAN+rVV10 can put the wrong valley lowest, as it does in Ge.", "Through its 6 O, Pu shares corners with 2 Pu (Pu–O–Pu 180°). That count leaves out Fr.", "The formation energy is relative to bcc Fr (a calculated form, as the solid has never been made), distorted δ-Pu (not its usual form, antiferromagnetic in r²SCAN+rVV10, unlike the real metal) and O₂ molecules.", "The relaxed crystal is itself among the listed phases, one built by analogy with a form of Cs₂PuO₅.", "No moments survive from a start with parallel spins. The first, coarse run had moments, which died in the relaxation.", "The band gap is indirect, from X to Z. The least direct gap lies at X.", "With spin–orbit coupling any gap is at most 0.04 eV."]}, "run_times": {"relaxation_and_ground_state": ["r²SCAN+rVV10 single point, 3 runs (8 atoms): from 15 s (54 k-points) to 58 s (48 k-points, spin-polarised) on 4 vCPUs (Intel Xeon), summing to 96 s.", "r²SCAN+rVV10 single point (8 atoms, 48 k-points, spin-polarised): 25 s on 16 vCPUs (Intel Xeon).", "r²SCAN+rVV10 relaxation, 2 runs (8 atoms, 180 k-points, spin-polarised, 7 steps): 68 to 86 s each on 16 vCPUs (Intel Xeon).", "r²SCAN+rVV10 single point with band energies, 2 runs (8 atoms, 175 k-points): 24 s (bands at 7 k-points) and 37 s (bands at 74 k-points) on 4 vCPUs (Intel Xeon).", "r²SCAN+rVV10+SOC single point with band energies (8 atoms, 54 k-points, bands at 11 k-points): 33 s on 16 vCPUs (Intel Xeon).", "r²SCAN+rVV10+SOC single point with density of states (8 atoms, 108 k-points, 864-point k-mesh for the density of states): 92 s on 16 vCPUs (Intel Xeon).", "Together these used 92 vCPU-minutes."]}}